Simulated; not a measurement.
{"formula": "PSe", "space_group": "C2/m", "property": "refractive index and optical absorption", "method": {"name": "r²SCAN+rVV10 by independent particles, moved to HSE06's gap, without excitons, local fields, phonons or spin–orbit coupling", "program": "dft", "known_error": "In our tests on 54 crystals with direct gaps over 1.2 eV, it missed the refractive index measured below the gap by 3% on average, while Abbe numbers were about a quarter too high, and absorption near the edge was often only half the measured."}, "notes": ["Local fields would lower the index and the absorption most for light polarised perpendicular to its chains.", "The onsets share the error of HSE06's gap. In our tests on 150 semiconductors to which it gave 1 to 4 eV, HSE06 missed the measured gap by 0.3 eV on average, and was up to about 1 eV too narrow in ionic ones.", "Coordinates of k are in the reciprocal axes of the conventional cell."], "caution": "Some of these results are doubtful; see the notes after them.", "structure": {"cell": {"a": 12.809, "b": 3.363, "c": 4.736, "beta": 99.93}, "sites": [["P", "4i", 0.078, 0, 0.4264], ["Se", "4i", 0.3535, 0, 0.2607]], "relaxed_in": "r²SCAN+rVV10", "starting_structure": "a calculated one from the Alexandria database"}, "values": {"refractive_index_at_long_wavelengths": 2.79, "electronic_permittivity": 7.81, "refractive_index_at_589_nm": 3.13, "refractive_index_at_589_nm_by_polarisation": {"at 24° from c": 2.62, "at 34° from a": 3.21, "along b": 3.49}, "birefringence_at_long_wavelengths": 0.754, "birefringence_at_589_nm": 0.871, "abbe_number": null, "onset_of_direct_absorption_at_1_per_μm_eV": 2.12, "onset_above_band_gap_eV": 0.72, "onset_of_direct_absorption_at_10_per_μm_eV": 2.92, "direct_absorption_at_589_nm_per_μm": 0.86, "efficiency_of_an_ideal_solar_cell_0.5_μm_thick_by_direct_absorption_percent": 15.4}, "ground_state": {"method": "r²SCAN+rVV10", "program": "dft", "energy_above_hull_meV_per_atom": 61, "magnetic_order": "none"}, "notes_on_the_results": {"notes": ["Every transition is moved up by 0.56 eV, which makes the least direct gap 1.60 eV, as in HSE06. The band gap in HSE06 is 1.40 eV, and without phonons nothing is absorbed between the two.", "The transition across r²SCAN+rVV10's least direct gap, at the zone-boundary point k = (0, 0, 0.5), is weak: its Kane energy 2|p|²/m is 0.21 eV, as a mean over polarisations. The first transition at that point whose mean Kane energy is 1 eV or more lies 1.36 eV higher.", "Direct absorption that is under 1 per μm, but can still matter in a thick piece, begins at the least direct gap of 1.60 eV.", "Some polarisation reaches 1 per μm at 1.68 eV, but from 1.78 to 2.06 eV none does, and only at 2.37 eV do they all. The first polarisation lies at 12° from c and the last perpendicular to the bc plane, 79° apart. In between, the strongest absorption falls back to 0.69 per μm, at 1.99 eV.", "Up to 9 eV, the mean ε₂, smoothed by 0.1 eV, has peaks of 15 at 4.5 eV, 12 at 5.2 eV and 11 at 6.1 eV.", "Light of 589 nm lies above the direct gap, so the index there is the real part of a complex one, which we haven't tested and which can change fast with the wavelength. The mean index rises by 0.3021 from 656 to 486 nm, for an Abbe number of 7.0, which doesn't count, since the crystal absorbs at or near those wavelengths.", "Sunlight (AM1.5G) offers 32.7 mA/cm² above the band gap of 1.40 eV, of which a film 500 nm thick on a mirror, with no reflection at its front, absorbs 15.4 by direct transitions. With only the radiative loss of a perfect absorber with that gap, a film's efficiency would be 15.4%.", "A weaker band lies below the main absorption, and the onset at 1 per μm may be either's.", "The remaining notes are on the crystal's structure and ground state.", "The crystal lies 61 meV per atom above another structure of this formula, one from the Materials Project in space group P2_1/c.", "At its size, the gap in r²SCAN+rVV10 is typically 20 to 40% too narrow, by our tests, and can be under half the real one."]}, "run_times": {"this_property": ["HSE06 single point with band energies (4 atoms, 162 k-points, bands at 8 k-points): 10 s on 16 vCPUs (Intel Xeon).", "r²SCAN+rVV10 single point with independent-particle optics (4 atoms, 360 k-points, 180-point k-mesh for the optics, 41 bands, k·p interpolation between the k-points): 26 s on 4 vCPUs (Intel Xeon).", "r²SCAN+rVV10 single point with independent-particle optics (4 atoms, 360 k-points, 1 k-point for the optics, 7 empty bands): 15 s on 4 vCPUs (Intel Xeon).", "Together these used 5.4 vCPU-minutes."]}}